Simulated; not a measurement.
{"formula": "Ca3GeO", "space_group": "Pm-3m", "property": "shifts of the vibrations at Γ with pressure", "method": {"name": "harmonic modes at Γ, from force constants by perturbation theory in r²SCAN, in cells with 1% less and more volume, with the shape and atoms relaxed", "program": "The DFT code, with our own scripts for the modes and their slopes", "known_error": "In our tests on 14 insulators without moments, half of 62 measured slopes, all under 10 cm⁻¹ per GPa, were met within 0.4, and nine in ten within 1.1."}, "notes": ["A Grüneisen parameter is −d ln ν/d ln V, and a slope is that times the frequency over the bulk modulus, both at zero pressure and 0 K.", "In our tests, two codes' Grüneisen parameters differed by up to 0.15 for lines above 170 cm⁻¹, and mostly by up to 0.4 for those from 90 to 150, and none under 90 was compared. For a line near 90 cm⁻¹ that pressure softens fast, they were −5.9 and −4.4.", "Polar modes are taken at their transverse frequencies.", "The remaining notes are on the crystal's structure and ground state.", "A measured crystal that otherwise matches it is reported with a distortion to a lower symmetry, which the calculated one lacks."], "caution": "Some of these results are doubtful; see the notes after them.", "structure": {"cell": {"a": 4.704}, "sites": [["Ca", "3c", 0, 0.5, 0.5], ["Ge", "1a", 0, 0, 0], ["O", "1b", 0.5, 0.5, 0.5]], "relaxed_in": "r²SCAN", "starting_structure": "a calculated one from the Materials Project"}, "values": {"highest_mode_slope_cm-1_per_GPa": 12.2, "highest_mode_gruneisen_parameter": 2.27, "least_gruneisen_parameter_of_modes_from_50_cm-1": 0.58, "modes": [{"frequency_cm-1": 112, "symmetry": "T1u", "allowed_in": "infrared", "gruneisen_parameter": 2.3, "slope_cm-1_per_GPa": 4.0, "kinetic_energy_and_motion": "Ge 64%, Ca 35%"}, {"frequency_cm-1": 133, "symmetry": "T2u", "allowed_in": "neither Raman nor infrared", "gruneisen_parameter": 0.6, "slope_cm-1_per_GPa": 1.2, "kinetic_energy_and_motion": "Ca 100%"}, {"frequency_cm-1": 267, "symmetry": "T1u", "allowed_in": "infrared", "gruneisen_parameter": 0.58, "slope_cm-1_per_GPa": 2.4, "kinetic_energy_and_motion": "Ca 89%"}, {"frequency_cm-1": 347, "symmetry": "T1u", "allowed_in": "infrared", "gruneisen_parameter": 2.27, "slope_cm-1_per_GPa": 12.2, "kinetic_energy_and_motion": "O 81%, Ca 19%; stretches Ca–O"}], "bulk_modulus_GPa": 65}, "ground_state": {"method": "r²SCAN", "program": "dft", "energy_above_hull_meV_per_atom": 0, "magnetic_order": "none"}, "notes_on_the_results": {"notes": ["Its harmonic spectrum, by frozen waves, has a mode of 43i cm⁻¹ at R, so the crystal may distort at 0 K, and all of this is for the undistorted structure.", "The remaining notes are on the crystal's structure and ground state.", "In r²SCAN, a gap as narrow as this crystal's is often half the real one, or less."]}, "run_times": {"this_property": ["r²SCAN relaxation in a fixed cell, 3 runs (5 atoms, 500 k-points, 1 step): 3 to 4 s each on 4 vCPUs (AMD EPYC), summing to 10 s.", "r²SCAN DFPT Γ-point phonons with their ground state, 3 runs (5 atoms, 500 k-points): 22 to 56 s each on 16 vCPUs, summing to 2.1 min.", "Together these used 34 vCPU-minutes."]}}